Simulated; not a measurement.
{"formula": "SiSeS", "space_group": "Cmmm", "property": "lattice thermal conductivity", "of": {"temperature_K": 300}, "method": {"name": "the phonons' Boltzmann equation with three-phonon, four-phonon and isotope scattering, and wave-like tunnelling between branches, on forces from r²SCAN+rVV10", "program": "The DFT code, phono3py 4.13 and FourPhonon 1.3, with our own scripts for the force constants", "known_error": "In our test of r²SCAN+rVV10 near 300 K on 14 crystals of layers or chains, and none of molecules, it was typically a factor of 1.4 from the measured value, and mostly too high."}, "notes": ["Se and S are ordered here on sites with like surroundings, over which a real sample may mix them at random. The conductivity is the ordered model's. Scattering by disorder is left out, so the disordered alloy's may be several times lower, above all where it mixes unlike masses.", "The conductivity is a mean over directions, for the perfect lattice as it is at 0 K, whether or not that survives to this temperature.", "The force constants were fitted to the forces in 156 randomly displaced supercells, with Born charges found by perturbation theory with r²SCAN.", "Across weak bonds the value is the least sure: in three layered crystals, other random supercells moved it by 11 to 24%, and the ratio of the best direction to the worst by up to 37%.", "The strongest bonds set the cubic forces' share, which says little of a loosely held atom.", "The carriers' medians are weighted by the heat that each mode carries, and that of the free path needn't be the product of the other two. These medians follow whichever modes still carry the heat, so more scattering can raise them.", "The carriers' speed along a direction is only its part that way, and the figures that name no direction are of the mean.", "Branches are counted from the lowest at each wavevector.", "The phonons' mesh has 1,862 wavevectors, and a listed mode's share of the heat is that of all its equivalent wavevectors together. The modes nearest Γ also stand for the longer waves that the mesh misses, so their shares, and those of the lowest frequencies, depend on the mesh. The four-phonon rates are sampled at random, so the lifetime and share of a mode that is scattered mostly that way can be far off.", "Tunnelling between branches is in the conductivity, and is left out of the shares of the heat and of the medians.", "The grains' walls are taken to scatter every phonon. The values by axis within one grain include tunnelling.", "Wavevectors q are in the reciprocal axes of the conventional cell.", "The remaining notes are on the crystal's structure and ground state.", "The gap in r²SCAN+rVV10 is typically 20 to 30% too narrow, by our tests."], "structure": {"cell": {"a": 9.968, "b": 8.499, "c": 3.508}, "sites": [["Si", "4g", 0.139, 0, 0], ["Se", "4h", 0.2869, 0, 0.5], ["S", "4i", 0, 0.1907, 0]], "relaxed_in": "r²SCAN+rVV10", "starting_structure": "a calculated one from the Alexandria database"}, "values": {"conductivity_W_per_m_K": 7.7, "conductivity_by_axis_W_per_m_K": {"a": 0.96, "b": 0.68, "c": 21}, "isotopically_pure_conductivity_W_per_m_K": 8.1, "conductivity_in_100_nm_grains_W_per_m_K": 5.9, "conductivity_by_axis_within_one_100_nm_grain_W_per_m_K": {"a": 0.77, "b": 0.55, "c": 16}, "frequency_below_which_heat_is_carried_in_100_nm_grains_cm-1": {"50%": 92, "90%": 368}, "percent_of_heat_by_the_lowest_three_branches_in_100_nm_grains": 32, "lattice_thermal_diffusivity_mm2_per_s": 5.4, "isochoric_heat_capacity_MJ_per_m3_K": 1.42, "heat_carriers": {"median_free_path_nm": 26, "median_speed_km_per_s": 3.1, "median_lifetime_ps": 7.2, "percent_of_heat_capacity_that_carries_half_the_heat": 4.8}, "heat_carriers_along_the_best_direction": {"median_speed_km_per_s": 3.2, "median_lifetime_ps": 7.0, "percent_of_heat_capacity_that_carries_half_the_heat": 3.9}, "heat_carriers_along_the_worst_direction": {"median_speed_km_per_s": 1.1, "median_lifetime_ps": 9.2, "percent_of_heat_capacity_that_carries_half_the_heat": 0.7}, "frequency_below_which_heat_is_carried_cm-1": {"50%": 87, "90%": 202}, "percent_of_heat_by_frequency_cm-1": {"0 to 50": 24, "50 to 100": 34, "100 to 150": 21, "150 to 200": 10, "200 to 250": 1, "250 to 300": 0, "300 to 350": 0, "350 to 400": 3, "400 to 450": 2, "over 450": 4}, "percent_of_heat_by_branch": {"1": 7, "2": 13, "3": 15, "4": 20, "5": 4, "6": 16, "7 to 18": 26}, "modes_that_carry_the_most_heat": [{"branch": 3, "at": "q = (1/7, 1/7, 1/19)", "equivalent_wavevectors": 8, "frequency_cm-1": 35, "speed_km_per_s": 6.2, "lifetime_ps": 14, "percent_of_heat": 1.4}, {"branch": 4, "at": "q = (1/7, 1/7, 2/19)", "equivalent_wavevectors": 8, "frequency_cm-1": 65, "speed_km_per_s": 5.8, "lifetime_ps": 15, "percent_of_heat": 1.1}, {"branch": 4, "at": "q = (2/7, 1/7, 2/19)", "equivalent_wavevectors": 8, "frequency_cm-1": 66, "speed_km_per_s": 5.6, "lifetime_ps": 12, "percent_of_heat": 0.8}, {"branch": 3, "at": "q = (1/7, 2/7, 1/19)", "equivalent_wavevectors": 8, "frequency_cm-1": 36, "speed_km_per_s": 5.6, "lifetime_ps": 11, "percent_of_heat": 0.7}, {"branch": 4, "at": "q = (1/7, 2/7, 2/19)", "equivalent_wavevectors": 8, "frequency_cm-1": 66, "speed_km_per_s": 5.6, "lifetime_ps": 11, "percent_of_heat": 0.7}, {"branch": 3, "at": "q = (0, 1/7, 1/19)", "equivalent_wavevectors": 4, "frequency_cm-1": 34, "speed_km_per_s": 6.4, "lifetime_ps": 12, "percent_of_heat": 0.7}, {"branch": 4, "at": "q = (1/7, 0, 2/19)", "equivalent_wavevectors": 4, "frequency_cm-1": 65, "speed_km_per_s": 5.8, "lifetime_ps": 17, "percent_of_heat": 0.6}, {"branch": 3, "at": "q = (0, 2/7, 1/19)", "equivalent_wavevectors": 4, "frequency_cm-1": 36, "speed_km_per_s": 5.9, "lifetime_ps": 16, "percent_of_heat": 0.6}], "heat_capacity_weighted_anharmonic_linewidth_percent_of_frequency": 1.1, "cubic_forces_at_classical_thermal_displacements_percent_of_harmonic": 16, "four_phonon_percent_of_heat_carrying_phonons_scattering": 21, "tunnelling_percent_of_conductivity": 1}, "ground_state": {"method": "r²SCAN+rVV10", "program": "dft", "energy_above_hull_meV_per_atom": 16, "magnetic_order": "none"}, "notes_on_the_results": {"notes": ["The conductivity would be 58% higher without four-phonon scattering, and 14% lower in the relaxation-time approximation. The rise without four-phonon scattering is more than those collisions' share suggests, partly since it rests on modes with little other scattering, which are sampled coarsely.", "Our own correction for the longest sound waves, which phono3py's mesh samples poorly, gives 2% of the conductivity.", "By the fitted force constants, the lowest optical mode at Γ is 39 cm⁻¹, moving the atoms mostly along b, with 80% of its kinetic energy on Se and 12% on S; and the lowest mode of the waves that double the cell, at q = (1/2, 1/2, 0), is 19 cm⁻¹, with 54% of its kinetic energy on Se, 24% on S and 21% on Si. Under 40 cm⁻¹ the fit can be off by tens of cm⁻¹, and can hide a weak instability. A mode can be low because its atoms are heavy, so these shares needn't show which atom is held most loosely.", "A separate calculation of its harmonic spectrum, by frozen waves, found no imaginary mode at its own wavevectors."]}, "run_times": {"this_property": ["Drawing of randomly displaced supercells: 2 s on 4 vCPUs (AMD EPYC).", "r²SCAN+rVV10 single point, 86 runs: from 10 s (18 atoms, 18 k-points) to 25 s (30 atoms, 2×2×2 k-mesh) on 4 vCPUs (AMD EPYC), summing to 23 min.", "r²SCAN+rVV10 single point, 74 runs: from 6 s (18 atoms, 36 k-points) to 15 s (30 atoms, 3×3×3 k-mesh) on 16 vCPUs, summing to 11 min.", "r²SCAN DFPT permittivity and Born charges with their ground state (6 atoms, 96 k-points, 324-point k-mesh for the density and further k-points of its own for the field's response): 57 s on 4 vCPUs (AMD EPYC).", "phono3py and FourPhonon, phonon Boltzmann transport with three-phonon scattering and randomly sampled four-phonon processes, after a fit of force constants to given forces (6 atoms, 1,862 three-phonon q-points): 3.3 min on 16 vCPUs (AMD EPYC).", "Together these used 5.4 vCPU-hours."]}}